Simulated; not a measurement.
{"formula": "CaSc2Ni2", "space_group": "P4/mbm", "property": "orbital make-up of the electronic states", "method": {"name": "r²SCAN, with Löwdin's projections of the states", "program": "our DFT code", "known_error": "In our tests on 61 crystals, our DFT code and VASP agreed within 0.05 eV on a centre and 1 point on a share nine times in ten, but another choice of orbitals often changes a share by 10 to 60% of itself, and typically moves a centre by 0.1 eV, or by 0.3 for an early metal's d and 0.7 for a metal's p."}, "notes": ["Our DFT code projects the states on free atoms' orbitals, made orthogonal by Löwdin's method, and our own script averages over energy, so counts and shares are approximate.", "A shell's centre is the mean energy of the middle 80% of its filled states, over all its element's atoms, and its marks are the means around their 10% and 90% points. Its count includes its share of the bonds, so a formally empty shell has one too.", "Energies are from the Fermi level, and states are counted down to −12 eV, or −17 for Sc 3d. A shell may have gaps between its marks, so its centre is a mean and needn't be a level. Weight in a distant band can pull a mark far out, and the centre too.", "Densities of states are of both spins, and are converged to about 5%, except beside narrow peaks and in dips. Those at the Fermi level are averaged over about 0.1 eV, so beside a steep edge they take in its tail.", "The rest of the states lies in shells that aren't named, such as most elements' outer s, or in no orbital, as between the atoms. Most metals' empty p shells aren't projected on, so their neighbours' counts and shares take in part of that weight.", "The empty d shell of Ca is projected on for the shares, and not for the counts.", "The d shells of Ca and Sc are wide enough to take in part of the neighbours' states, so their weight in the filled states and at the Fermi level can be too high."], "values": {"filled_shells": {"Sc 3d": {"electrons_per_atom": 1.9, "centre_eV": -1.76, "lower_mark_eV": -3.1, "upper_mark_eV": -0.3}, "Ni 3d": {"electrons_per_atom": 8.9, "centre_eV": -1.92, "lower_mark_eV": -2.6, "upper_mark_eV": -1.2}}, "states_at_the_fermi_level_per_eV_per_atom": 0.75, "mean_states_per_eV_per_atom_in_ranges_from_the_fermi_level": {"−1.5 to 0 eV": 0.84, "−0.3 to 0 eV": 0.69, "0 to 0.3 eV": 0.89, "0 to 1.5 eV": 1.13}, "shares_at_the_fermi_level_percent": {"Sc 3d": 44, "Ni 3d": 17, "Ca 3d": 13, "the rest": 26}, "states_at_the_fermi_level_per_eV_per_atom_of_its_element": {"Ca 3d": 0.47, "Sc 3d": 0.83, "Ni 3d": 0.32}}, "structure": {"cell": {"a": 7.596, "c": 3.345}, "sites": [["Ca", "2a", 0, 0, 0], ["Sc", "4h", 0.1449, 0.6449, 0.5], ["Ni", "4g", 0.3688, 0.8688, 0]], "relaxed_in": "r²SCAN", "starting_structure": "a calculated one from the Alexandria database"}, "ground_state": {"method": "r²SCAN", "program": "our DFT code", "energy_above_hull_meV_per_atom": 191, "magnetic_order": "none"}, "notes_on_the_results": {"notes": ["Within 1.5 eV of the Fermi level the density of states, per eV and atom and averaged over about 0.1 eV, is highest (3.08) at the lower end of that range. Within 1.5 eV of the Fermi level it is lowest (0.50) at −0.50 eV."]}, "run_times": {"this_property": ["Our DFT code, r²SCAN single point with density of states, 2 runs (10 atoms, 275 k-points, 1,620-point k-mesh for the density of states): 21 to 30 s each on 16 vCPUs (Intel Xeon).", "Of these, the runs added for the analysis of the shells (methods run: r²SCAN) used 8.0 vCPU-minutes.", "Of these, the runs added for the analysis of the Fermi level (methods run: r²SCAN) used 5.6 vCPU-minutes.", "A calculation may also rest on runs that weren't added for it."]}}